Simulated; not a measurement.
{"formula": "Te", "space_group": "R-3", "property": "point defect", "of": {"defect": "interstitial Li"}, "method": {"name": "r²SCAN+rVV10 supercell at one k-point, searched from several starting structures in PBEsol, corrected for its size, and set against HSE06's band edges", "program": "VASP 6.6.1, with our DFT code for the band edges and the permittivity, and pydefect 0.10.1 for the correction"}, "notes": ["Charges from +1 to −1 were calculated, in a supercell of 48 atoms whose images lie 12.2 Å apart. There, at one mean-value k-point, away from Γ, VASP relaxed seven defect structures with PBEsol, and then, with r²SCAN+rVV10, the best at each charge that the defect held. A relaxation stops, often at its first step in the second functional, once it is predicted to gain under 4 meV more in the first or 8 meV in the second, and that gain is counted. One that runs out of steps may have up to 50 meV left. The size correction (after Kumagai and Oba) uses a static permittivity of 20 to 68 by axis.", "Only the nearest neighbours are listed, so longer bonds may be left out.", "The remaining notes are on the crystal's structure and ground state.", "Without spin–orbit coupling, a narrow gap in r²SCAN+rVV10 of a compound of Sb, Te, Hg or Tl can be too wide as well as too narrow."], "values": {"host_band_gap_eV": 0.89, "stable_charges": [1, 0], "transition_levels": [{"charges": "+1/0", "above_valence_band_eV": 0.89, "below_conduction_band_eV": 0.0, "kind": "shallow donor"}], "formation_energy_with_fermi_level_at_valence_band_top_eV": {"+1": -0.41, "0": 0.48}, "formation_energy_with_fermi_level_in_mid_gap_eV": 0.04, "growth_for_these_energies": {"favours_the_defect": "most", "chemical_potentials_from_elements_at_0_K_eV": {"Li": -1.77}, "in_equilibrium_with": ["the phases into which the crystal would decompose, in its place", "elemental Te", "solid Li₂Te from the Materials Project"]}}, "structure": {"cell": {"a": 12.228, "c": 4.813}, "sites": [["Te", "18f", 0.0377, 0.2191, 0.1476]], "relaxed_in": "r²SCAN+rVV10", "starting_structure": "a calculated one from the Alexandria database"}, "ground_state": {"method": "r²SCAN+rVV10", "program": "our DFT code", "energy_above_hull_meV_per_atom": 27, "magnetic_order": "none"}, "notes_on_the_results": {"notes": ["Aligned by the mean electrostatic potential, HSE06's valence-band top lies 0.19 eV below r²SCAN+rVV10's, and its conduction-band bottom 0.13 eV above r²SCAN+rVV10's, whose gap is 0.58 eV with the supercell's settings. These values leave out spin–orbit coupling, which narrows the ground state's gap by 0.02 eV. Unless it is said below, a deep level stays put while those edges move, so its depth changes by that edge's shift.", "The level (+1/0) is shallow: no deeper state of its electron was found by a search that began in PBEsol, and a hydrogen-like model with a calculated band mass of 0.2 free-electron masses binds it by under 0.01 eV.", "At a charge of +1, it has 6 Te at 2.99 to 3.02 Å.", "These energies put the crystal 24 meV per atom above its competing phases of other formulas, which is within the functional's error, so it is taken as level with them, which narrows the chemical potentials' range or fixes them. From its element at 0 K, whatever else that would form, it costs 1.77 eV less.", "With the Fermi level less than 0.41 eV above the valence-band top its energy is below zero, so it would form until it had pushed the Fermi level back.", "The remaining notes are on the crystal's structure and ground state.", "The crystal lies 27 meV per atom above another structure of this formula, a measured one (COD 9008580) in space group P3_221, whose strongest bonds, judged by their lengths, form chains."], "on_the_method": {"known_error": "This sort of defect wasn't checked systematically, but donors' levels deeper than 0.1 eV were 0.4 eV from measured ones on average, and anion vacancies' 0.6 eV; formation energies were 0.5 eV off for Schottky and Frenkel pairs, nearly all in halides, and a like calculation of neutral oxygen vacancies was 0.8 eV off."}}, "run_times": {"this_property": ["Our DFT code, r²SCAN single point, 2 runs (6 atoms): 6 s (54 k-points) and 9 s (200 k-points) on 4 vCPUs (AMD EPYC).", "Our DFT code, r²SCAN single point with band energies, 6 runs (6 atoms, 112 k-points): from 7 s (bands at 23 k-points) to 18 s (bands at 135 k-points) on 4 vCPUs (AMD EPYC), summing to 63 s.", "Our DFT code, HSE06 single point with band energies (6 atoms, 112 k-points, bands at 12 k-points): 2.9 min on 16 vCPUs (AMD EPYC).", "Our DFT code, r²SCAN single point with band energies (6 atoms, 112 k-points, bands at 4 k-points): 7 s on 4 vCPUs (AMD EPYC).", "Our DFT code, r²SCAN DFPT Γ-point phonons, permittivity and Born charges with their ground state (6 atoms, 200 k-points, 2,048-point k-mesh for the density and further k-points of its own for the field's response): 2.1 min on 16 vCPUs (AMD EPYC).", "pydefect, finite-size charge corrections, 7 runs: 2 s each on 4 vCPUs (Intel Xeon), summing to 14 s.", "Its runs, timed or not, include those on the perfect crystal, and any on an element, but not those behind its hull of competing phases."]}}